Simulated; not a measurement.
{"film": "amorphous In–Ga–Zn oxide (In:Ga:Zn = 5:1:6)", "defect": "an oxygen vacancy", "method": "Plane-wave PAW DFT in VASP 6.6.1, with the potentials In_d, Ga_d_GW, Zn, O and H, at 450 eV, in a periodic amorphous cell of about 72 metal atoms, made self-consistent at the one k-point (¼, ¼, ¼). Each run begins with a rough one in PBEsol, which in a charged cell gives a BRMIX warning, as it starts from neutral atoms. Every run is a single point at a structure that r²SCAN relaxed in our DFT code, in a cell that a learned potential had quenched. A defect's structure is a minimum from a search about one site. It needn't be the lowest there, nor its charge the stable one. The cell has one defect for about 100 O, and a uniform background cancels any charge. Its O are matched to the perfect film's by the least movement, which also names any vacant site, and a distance from the defect is from the nearest of that site and its H. r²SCAN and LAK are meta-GGAs, and HSE06 is a screened hybrid. A hyperfine coupling, as ESR or ENDOR sees it, is between the cell's one unpaired electron and a nucleus, with the atoms at rest, scalar relativity and no spin–orbit coupling. It has an isotropic (Fermi contact) part and a dipolar one, and its principal values include both. The core's polarisation is included for O, and left out for the metals. The nuclear g-factors are 5.586 for ¹H, −0.758 for ¹⁷O, 1.231 for ¹¹⁵In, 1.344 for ⁶⁹Ga and 0.350 for ⁶⁷Zn, from PySCF's table. An atom's spin is that within its own sphere, so the atoms' spins add up to less than one, and H's small sphere holds only about 37% of a neutral H atom's. The spread is the share of the atoms over which the spin lies, by the participation ratio of their spins' sizes. The pattern's standard deviation is that in field of all the ESR lines together, resolved splittings included, from the couplings of all the cell's In, Ga and H, taken as those isotopes, over all directions, at a g of 2 and in a much greater field. It isn't one line's width, and where one nucleus gives most of it, ESR may see separate lines. In, Ga and Zn count as bonded to O within 2.65, 2.35 and 2.5 Å, and to H within 2.45, 2.2 and 2.25, and H to O within 1.3.", "film's_making": "The film is modelled by 7 cubic, periodic and stoichiometric cells of 162 atoms, with no surface and no hydrogen of their own. A learned potential cooled each from a melt, at 10 K/ps from 1,900 to 700 K, at no pressure. 1 more of this film's cells was dropped for beginning to crystallise. r²SCAN relaxed the cells to zero pressure, though a cube keeps a shear stress of about 1 GPa, and aged them: it put a vacancy (neutral, and +2) or a proton at each O, or a hydride beside each metal atom, relaxed, undid that and relaxed again, and kept any form that was over 0.04 eV lower with no O–O or metal–metal bond. A wider search can still find lower ones. A sputtered or ALD film isn't made so, and its structure may differ.", "known_errors": "Such a form is almost never the stable one, and many sites have none. Of about 2,100, 99% lay over the mean of the two neighbouring charges in HSE06, and a neutral H atom by 1.7 to 3.2 eV. In eight small radicals in r²SCAN, each element's largest principal values were on average within 3% of those of PySCF with all electrons. In another, whose spin lies in a p orbital of O, r²SCAN's isotropic part there was 50% too large, and HSE06's 4%. At a Zn with spin in its d shell, the core's term that is left out can exceed the isotropic coupling. In six defects' cells in r²SCAN, four k-points moved the largest isotropic coupling by at most 3%, though in three the gap closed, so a larger cell, which wasn't tried, might not hold the electron so. LAK's and HSE06's values are at r²SCAN's structure, and would differ at their own. No second code has repeated a film.", "lab_check": "Against the largest principal values at ten nuclei, of interstitial Zn in ZnSe, H in CaF₂, muonium in MgO and the radicals ZnH, GaO and InO, HSE06's median miss was 5%, with eight within 30%, which passes our bars of 15% and three quarters. r²SCAN's was 5%, and LAK's 6%. But the only Ga and In among them, in GaO and InO, were 46 and 68% too small in HSE06, 30 and 44% in r²SCAN, and 10 and 12% in LAK. We found no measured coupling of a vacancy, or in a film.", "series": "Hyperfine couplings: oxygen vacancies in amorphous In–Ga–Zn oxide (In:Ga:Zn = 5:1:6)", "cell": {"name": "cell 7, site 100", "atoms_with_no_defect": "In30 Ga6 Zn36 O90", "side_Å": 12.73, "film's_density_g/cm³": 6.14}, "charge": "+1", "metals_about_the_vacant_site_in_the_perfect_film": "In3Zn", "atoms_within_4_Å_of_the_defect_or_described_below,_by_their_numbers_in_this_cell,_xyz_in_Å": "the vacant site: 0.00 0.00 0.00; Zn 48: 0.92 -0.16 -1.57; O 123: -0.55 1.23 -1.80; In 14: -0.25 -2.20 0.45; In 0: 0.45 0.88 2.26; O 125: -1.42 1.52 1.57; In 20: -0.98 2.60 -0.33; O 160: -1.99 -1.91 -0.70; In 28: -1.89 -0.36 -2.16; O 73: 2.36 0.88 1.50; O 111: 1.72 -2.09 1.28; O 116: 2.33 1.13 -1.89; O 96: 0.13 -1.18 -2.99; Zn 38: 2.61 1.94 -0.16; O 98: 1.03 3.11 0.11; O 74: -3.41 0.57 -0.94; Zn 39: -3.31 1.25 0.91; O 104: 0.50 -0.50 3.70; O 146: -0.90 -2.87 2.30; O 81: 3.60 -1.23 -0.62; Zn 36: 2.52 -2.88 -0.54; In 23: 3.49 -0.96 1.56; In 26: 0.39 -1.10 -5.21", "about_this_form": ["In r²SCAN this form's highest filled level lies over the conduction edge or within 0.6 eV of it, so in a larger cell the band may take its electrons."], "electrons": "one more than O²⁻, OH⁻, H⁻ and H₂ need", "spin's_spread": {"r²SCAN": 0.086, "LAK": 0.074, "HSE06": 0.069}, "atom_with_the_most_spin_in_its_sphere": {"r²SCAN": "Zn 48", "LAK": "Zn 48", "HSE06": "In 14"}, "nuclei,_which_are_any_H_and_the_atoms_with_the_most_spin_or_contact_density": [{"nucleus": "⁶⁷Zn of atom 48", "neighbours": "O at 1.92, 1.93 and 2.04 Å; nearest metal In at 2.88 Å", "from_the_defect_Å": 1.83, "in_the_perfect_film": "O at 1.98, 1.99, 1.99 and 2.00 Å; nearest metal Zn at 2.74 Å", "moved_from_there_Å": 0.54, "spin_in_s,_p_and_d": {"r²SCAN": "0.046 0.040 0.003", "LAK": "0.050 0.045 0.002", "HSE06": "0.049 0.042 0.003"}, "isotropic_coupling_MHz": {"r²SCAN": 211, "LAK": 218, "HSE06": 215}, "principal_values_MHz": {"r²SCAN": [202, 205, 225], "LAK": [209, 211, 235], "HSE06": [206, 208, 230]}}, {"nucleus": "¹¹⁵In of atom 14", "neighbours": "O at 2.07, 2.10, 2.14 and 2.14 Å; nearest metal Zn at 3.01 Å", "from_the_defect_Å": 2.26, "in_the_perfect_film": "O at 2.06, 2.11, 2.16, 2.16 and 2.23 Å; nearest metal Zn at 3.07 Å", "moved_from_there_Å": 0.07, "spin_in_s,_p_and_d": {"r²SCAN": "0.038 0.033 0.012", "LAK": "0.040 0.038 0.011", "HSE06": "0.048 0.036 0.013"}, "isotropic_coupling_MHz": {"r²SCAN": 1164, "LAK": 1138, "HSE06": 1336}, "principal_values_MHz": {"r²SCAN": [1124, 1128, 1239], "LAK": [1093, 1096, 1226], "HSE06": [1291, 1293, 1423]}}, {"nucleus": "¹⁷O of atom 111", "neighbours_(and_how_many_O_each_metal_has)": "Zn at 1.96 Å (4 O), In at 2.11 Å (6 O), Zn at 2.13 Å (5 O), In at 2.14 Å (4 O)", "from_the_defect_Å": 3.0, "in_the_perfect_film": "Zn at 1.92 Å (4 O), In at 2.12 Å (6 O), Zn at 2.16 Å (5 O), In at 2.16 Å (5 O)", "moved_from_there_Å": 0.05, "spin_in_s,_p_and_d": {"r²SCAN": "0.007 0.070 0.000", "LAK": "0.007 0.074 0.000", "HSE06": "0.008 0.072 0.000"}, "isotropic_coupling_MHz": {"r²SCAN": -58.2, "LAK": -62.4, "HSE06": -65.7}, "principal_values_MHz": {"r²SCAN": [-44.7, -44.9, -84.9], "LAK": [-49.0, -49.1, -89.2], "HSE06": [-51.2, -51.4, -94.4]}}, {"nucleus": "¹⁷O of atom 160", "neighbours_(and_how_many_O_each_metal_has)": "Zn at 1.95 Å (4 O), In at 2.10 Å (4 O), In at 2.14 Å (5 O)", "from_the_defect_Å": 2.85, "in_the_perfect_film": "Zn at 1.92 Å (4 O), In at 2.11 Å (5 O), In at 2.18 Å (5 O), Zn at 2.40 Å (5 O)", "moved_from_there_Å": 0.18, "spin_in_s,_p_and_d": {"r²SCAN": "0.007 0.058 0.000", "LAK": "0.007 0.063 0.000", "HSE06": "0.008 0.059 0.000"}, "isotropic_coupling_MHz": {"r²SCAN": -62.1, "LAK": -64.1, "HSE06": -68.7}, "principal_values_MHz": {"r²SCAN": [-50.9, -51.2, -84.4], "LAK": [-53.0, -53.1, -86.1], "HSE06": [-56.9, -57.1, -92.1]}}, {"nucleus": "¹¹⁵In of atom 0", "neighbours": "O at 2.00, 2.06, 2.09 and 2.13 Å; nearest metal Zn at 3.06 Å", "from_the_defect_Å": 2.46, "in_the_perfect_film": "O at 2.02, 2.08, 2.13, 2.21 and 2.26 Å; nearest metal In at 3.05 Å", "moved_from_there_Å": 0.21, "spin_in_s,_p_and_d": {"r²SCAN": "0.004 0.003 0.002", "LAK": "0.002 0.001 0.002", "HSE06": "0.004 0.003 0.002"}, "isotropic_coupling_MHz": {"r²SCAN": 117, "LAK": 65, "HSE06": 110}, "principal_values_MHz": {"r²SCAN": [111, 112, 127], "LAK": [60, 61, 75], "HSE06": [103, 104, 122]}}, {"nucleus": "¹¹⁵In of atom 26", "neighbours": "O at 2.09, 2.15, 2.15, 2.16 and 2.24 Å; nearest metal Zn at 2.99 Å", "from_the_defect_Å": 5.34, "in_the_perfect_film": "O at 2.10, 2.10, 2.11, 2.16 and 2.35 Å; nearest metal Zn at 3.01 Å", "moved_from_there_Å": 0.05, "spin_in_s,_p_and_d": {"r²SCAN": "0.004 0.002 0.001", "LAK": "0.003 0.002 0.001", "HSE06": "0.004 0.002 0.001"}, "isotropic_coupling_MHz": {"r²SCAN": 115, "LAK": 94, "HSE06": 101}, "principal_values_MHz": {"r²SCAN": [112, 112, 121], "LAK": [91, 91, 101], "HSE06": [97, 98, 107]}}], "ESR_pattern's_standard_deviation_mT": {"whole": {"r²SCAN": 121.7, "LAK": 118.0, "HSE06": 138.5}, "without_the_nucleus_that_adds_most": {"r²SCAN": 22.8, "LAK": 15.6, "HSE06": 19.1}}, "run_times": ["r²SCAN single point with spin, and hyperfine couplings, in VASP (161 atoms): 2,323 s on 16 vCPUs (AMD EPYC).", "LAK single point with spin, and hyperfine couplings, in VASP (161 atoms): 2,850 s on 16 vCPUs (AMD EPYC).", "HSE06 single point with spin, and hyperfine couplings, in VASP (161 atoms): 3,655 s on 32 vCPUs (AMD EPYC)."]}